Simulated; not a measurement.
{"film": "amorphous ZrO₂", "guest": "Ru", "charge": "0", "method": "Plane-wave PAW DFT in our DFT code, at Γ, in fixed periodic cells with one added atom of the guest. Many starts were proposed by a learned potential, and r²SCAN found every structure here, with a cutoff of 330 eV, coarse grids and a held total spin. Energies are single points at those structures, with a free spin and the program's search for lower electronic states, in r²SCAN, r²SCAN+rVV10 and PBEsol at 570 eV, and in HSE06 and DD-PBE0 at 510 eV. (The cutoffs are smooth, and the program's warnings quote their upper ends, 10% higher.) Another method may prefer another site, spin or path than r²SCAN's. DD-PBE0 is PBE0 with 1/ε∞ of exact exchange, here 0.22. A full shell with a wide gap was tested for a magnetic state only in r²SCAN. There is no spin–orbit coupling, and no thermal or zero-point term. A cell's highest filled and lowest empty Kohn–Sham levels are given where they lie at the guest, shifted for its images, which can put them outside the gap.", "cells": "The film is modelled by 6 periodic cells, with no surface, which were chosen from 12 for a low energy and a wide gap. First the learned potential PET-MAD-S 1.6 quenched them from the melt at a median rate of about 70 K/ps, with springs to keep hot anions from pairing. r²SCAN, in an earlier build of our DFT code, then aged each by keeping whichever of over 100 local disturbances lowered it, and r²SCAN+rVV10 relaxed it to zero stress. This record uses 3 of them.", "check_against_measurements": "This film and charge haven't been checked. In the method's main check, which it missed, singly charged ions' barriers in SiO₂ and As₂Se₃ were about a quarter too low. Six looser comparisons were from 56% too low to 31% too high, and four disputed or doubtful measurements were missed by factors of 2 to 9.", "known_errors": "Cells' barriers scatter by a median 21% of their mean. A missed chain leaves a barrier too high, and a missed site too low. Searched twice as hard from another seed, 11 barriers under 2.8 eV moved by a mean of 7% (37% at worst). Higher ones are usually too high: 11 moved by a mean of 12% (39% at worst), mostly downwards. The RPA, at r²SCAN's structures, differed from 113 full shells' barriers by a mean of 4%, and VASP's r²SCAN from 14 barriers by 1%. In cells four times as large, 9 barriers at charge +1 moved by a mean of 1.4%, and 3 other saddles weren't found again. Real films have rarer and deeper traps, and other defects, than a few small cells do.", "film_alone": {"atoms_in_a_cell": {"O": 72, "Zr": 36}, "density_g_per_cm3": 5.51, "r²SCAN_permittivity_at_Γ_as_a_median_of_three_cells": {"static": 21.48, "optical": 4.61}, "gap_at_Γ_eV": {"r²SCAN": 4.1, "r²SCAN+rVV10": 4.09, "PBEsol": 3.59, "HSE06": 5.17, "DD-PBE0": 5.66}}, "definitions": "A cell's barrier is the highest top on the lowest chain of hops found that takes the guest from its lowest site to a site at least 10 Å away, and counts from the lowest site. The search, in r²SCAN, pulled the guest from the low sites in many directions, ran elastic bands between some of them, converged the saddles that mattered, and relaxed to both sides of each. The other methods were run only at the first site and r²SCAN's one or two highest tops, so they can miss their own highest. It's that atom's own barrier, with no field and no other defect. The charge is the whole cell's, and the barrier has no correction for its images. The film's strain energy is that of its atoms as they stand, with the guest taken away, over the untouched film. Its lasting change compares the last site with the first, each emptied and relaxed. Two of the film's atoms count as bonded up to 0.33 Å over their covalent radii's sum, unless both are Si, Ge, B or P and they share two or more N, O or C neighbours. A bond is listed as broken or made only if their distance also changes by over 0.5 Å, and a metal's contacts with metals, Si or Ge aren't listed.", "this_charge's_mean_energy_over_the_stablest_at_mid-gap_eV": {"r²SCAN": 1.58, "HSE06": 2.13}, "mean_barrier_eV": {"r²SCAN": 2.47, "r²SCAN+rVV10": 2.47, "PBEsol": 2.4, "HSE06": 2.53, "DD-PBE0": 2.53}, "methods_spread_percent_of_r²SCAN's": 5, "methods_agree_on_the_cells'_order": true, "rates": {"about": "log₁₀ of the rate a second of such a move, from each method's mean barrier, with an assumed prefactor of 10¹³ a second, no field, and the film and the charge unchanged. An error of 0.2 eV is 1.5 powers of ten at 400 °C.", "100 °C": {"r²SCAN": -20.4, "r²SCAN+rVV10": -20.4, "PBEsol": -19.4, "HSE06": -21.2, "DD-PBE0": -21.2, "r²SCAN's_slowest_and_fastest_cells": [-25.0, -16.9]}, "400 °C": {"r²SCAN": -5.5, "r²SCAN+rVV10": -5.5, "PBEsol": -5.0, "HSE06": -5.9, "DD-PBE0": -5.9, "r²SCAN's_slowest_and_fastest_cells": [-8.0, -3.6]}}, "by_cell": {"cell 1": {"search": "13 paths that a learned potential proposed, 280 pulls and 19 bands met 139 sites and 48 converged saddles, in 11,162 force calls, of which the last 3,803 gained little or nothing.", "barrier_eV": {"r²SCAN": 2.21, "r²SCAN+rVV10": 2.19, "PBEsol": 2.39, "HSE06": 2.36, "DD-PBE0": 2.35}, "r²SCAN": {"lowest_site": {"film's_bonds_changed": "none", "neighbours_Å": "O 2.05, O 2.11, O 2.11, O 2.12, O 2.57, Zr 2.64, Zr 2.65, Zr 2.65, Zr 2.66", "guest's_Bader_charge_e": 0.38, "cell's_moment_μB": 0, "highest_filled_level": {"over_the_film's_valence_edge_eV": 1.94, "share_on_the_guest": 0.58}, "film's_strain_energy_eV": 1.41, "atoms_within_3.6_Å_of_the_guest_xyz": "O -1.43 -0.96 1.11; O 0.51 -1.57 -1.31; O -1.20 1.63 0.60; O 1.69 0.68 -1.08; O 1.88 -0.48 1.68; Zr 2.22 -1.41 -0.25; Zr 0.27 2.58 -0.56; Zr -2.61 -0.16 -0.45; Zr 0.03 -0.12 -2.66; O 0.74 -2.75 1.09; O 1.53 2.52 1.18; O 0.11 1.94 -2.51; O -2.10 -2.20 -0.93; O -2.05 0.04 -2.47; Zr -1.27 -3.09 0.66; Zr -0.65 2.66 2.32"}, "highest_top": {"distance_from_the_lowest_site_Å": 10.2, "film's_bonds_changed_since_then": {"broken": {"Zr–O": 2}, "made": {"Zr–O": 2}}, "neighbours_Å": "O 1.98, O 1.99, O 2.19, O 2.37, Zr 2.67", "guest's_Bader_charge_e": 0.31, "cell's_moment_μB": 2.0, "guest's_Hirshfeld_moment_μB": 1.49, "highest_filled_level": {"over_the_film's_valence_edge_eV": 2.4, "share_on_the_guest": 0.54}, "lowest_empty_level": {"over_the_film's_valence_edge_eV": 3.22, "share_on_the_guest": 0.65}, "film's_strain_energy_eV": 2.37, "atoms_within_3.6_Å_of_the_guest_xyz": "O 1.72 -0.05 0.97; O -1.21 1.57 0.09; O -1.94 -1.01 0.12; O -0.74 -0.01 -2.25; Zr 1.04 1.57 -1.89; Zr -2.17 0.52 1.56; Zr 0.97 -1.43 2.26; Zr 2.63 -1.12 -0.53; O -1.12 -1.35 2.61; O 1.94 -0.40 -2.46; Zr -2.39 -1.62 -1.84; O 0.42 3.30 -0.85; O 2.88 1.65 -0.90; O 0.14 -3.20 1.25; O 1.25 2.79 1.73; O 1.67 -2.87 -1.22; Zr -1.84 -2.84 1.18"}, "hops": [{"top_eV": 1.6, "neighbours_at_the_top_Å": "O 1.98, O 1.98, O 2.33, O 2.43, Zr 2.56, O 2.60", "next_site_eV": 1.02, "neighbours_there_Å": "O 2.00, O 2.02, O 2.12, O 2.29, Zr 2.59, O 2.59, Zr 2.62", "guest_moves_Å": 1.2, "film's_largest_move_Å": 0.7}, {"top_eV": 1.96, "neighbours_at_the_top_Å": "O 2.01, O 2.08, O 2.16, Zr 2.47, O 2.62", "next_site_eV": 0.04, "neighbours_there_Å": "O 2.05, O 2.16, O 2.19, O 2.23, Zr 2.61, Zr 2.63", "guest_moves_Å": 2.4, "film's_largest_move_Å": 1.3, "lesser_sites_passed": 2}, {"top_eV": 1.98, "neighbours_at_the_top_Å": "O 1.99, O 2.06, O 2.11, O 2.50, O 2.71, Zr 2.92", "next_site_eV": 0.42, "neighbours_there_Å": "O 2.03, O 2.04, O 2.15, O 2.22, Zr 2.64", "guest_moves_Å": 2.4, "film's_largest_move_Å": 0.8, "lesser_sites_passed": 3}, {"top_eV": 1.42, "neighbours_at_the_top_Å": "O 2.13, O 2.22, O 2.25, Zr 2.48, O 2.52", "next_site_eV": 0.56, "neighbours_there_Å": "O 2.04, O 2.13, O 2.13, O 2.17, O 2.69, Zr 2.71", "guest_moves_Å": 2.9, "film's_largest_move_Å": 0.5, "lesser_sites_passed": 5}, {"top_eV": 1.87, "neighbours_at_the_top_Å": "O 2.00, O 2.02, O 2.06, Zr 2.58", "next_site_eV": 0.84, "neighbours_there_Å": "O 2.01, O 2.04, O 2.09, O 2.20, Zr 2.58, O 2.60, Zr 2.65", "guest_moves_Å": 2.5, "film's_largest_move_Å": 0.8, "lesser_sites_passed": 3}, {"top_eV": 2.21, "neighbours_at_the_top_Å": "O 1.98, O 1.99, O 2.19, O 2.37, Zr 2.67", "next_site_eV": 1.28, "neighbours_there_Å": "O 2.02, O 2.09, O 2.16, O 2.33, Zr 2.58, Zr 2.66, Zr 2.75", "guest_moves_Å": 2.2, "film's_largest_move_Å": 1.7, "lesser_sites_passed": 3}], "film's_bonds_changed_at_the_end": {"broken": {"Zr–O": 3}, "made": {"Zr–O": 2}}, "lasting_change_in_the_film_eV": 0.0}}, "cell 2": {"search": "6 paths that a learned potential proposed, 198 pulls and 16 bands met 125 sites and 30 converged saddles, in 7,940 force calls, of which the last 4,009 gained little or nothing.", "barrier_eV": {"r²SCAN": 2.39, "r²SCAN+rVV10": 2.38, "PBEsol": 2.4, "HSE06": 2.59, "DD-PBE0": 2.56}, "r²SCAN": {"lowest_site": {"film's_bonds_changed": "none", "neighbours_Å": "O 2.07, O 2.15, O 2.16, O 2.19, Zr 2.59", "guest's_Bader_charge_e": 0.31, "cell's_moment_μB": 0, "highest_filled_level": {"over_the_film's_valence_edge_eV": 2.13, "share_on_the_guest": 0.66}, "film's_strain_energy_eV": 1.22, "atoms_within_3.6_Å_of_the_guest_xyz": "O -1.25 -0.54 -1.56; O 0.97 0.78 1.75; O -0.01 1.99 -0.85; O 0.05 -2.18 0.11; Zr -2.54 -0.47 0.18; Zr 1.62 2.16 0.36; Zr 0.35 -1.97 -1.91; Zr -0.79 0.35 2.70; O 0.98 -0.08 -2.76; Zr -0.62 1.17 -2.68; O -1.76 -1.43 2.12; O 2.95 0.91 -0.48; O -2.45 1.23 1.62; O 2.44 -1.71 -1.64"}, "highest_top": {"distance_from_the_lowest_site_Å": 5.5, "film's_bonds_changed_since_then": {"broken": {"Zr–O": 3}, "made": {"Zr–O": 4}}, "neighbours_Å": "O 2.03, O 2.08, O 2.12, O 2.19, Zr 2.36, O 2.56", "guest's_Bader_charge_e": 0.54, "cell's_moment_μB": 0, "highest_filled_level": {"over_the_film's_valence_edge_eV": 2.29, "share_on_the_guest": 0.46}, "lowest_empty_level": {"over_the_film's_valence_edge_eV": 4.04, "share_on_the_guest": 0.36}, "film's_strain_energy_eV": 5.31, "atoms_within_3.6_Å_of_the_guest_xyz": "O 1.70 -1.01 0.45; O -0.75 -1.91 -0.39; O -0.40 0.88 -1.89; O 1.32 1.53 0.84; Zr -1.51 1.82 -0.04; O 0.02 0.25 2.55; Zr -2.50 -1.29 0.62; Zr 3.15 0.41 0.29; Zr 1.42 -2.86 -0.19; O 2.30 1.77 -1.44; O -3.16 0.75 0.68; O -0.15 3.40 -0.57; Zr 0.73 2.12 2.78; O -1.19 2.80 1.89; Zr -0.15 -0.43 -3.57"}, "hops": [{"top_eV": 2.23, "neighbours_at_the_top_Å": "O 2.03, O 2.06, O 2.19, O 2.20, Zr 2.58, O 2.59, Zr 2.64", "next_site_eV": 1.07, "neighbours_there_Å": "O 2.01, O 2.02, O 2.04, O 2.32, Zr 2.61, Zr 2.62", "guest_moves_Å": 5.2, "film's_largest_move_Å": 0.5, "lesser_sites_passed": 6}, {"top_eV": 2.39, "neighbours_at_the_top_Å": "O 2.03, O 2.08, O 2.12, O 2.19, Zr 2.36, O 2.56", "next_site_eV": 0.58, "neighbours_there_Å": "O 2.04, O 2.05, O 2.12, O 2.12, Zr 2.39", "guest_moves_Å": 2.2, "film's_largest_move_Å": 1.1, "lesser_sites_passed": 2}, {"top_eV": 1.05, "neighbours_at_the_top_Å": "O 1.98, O 1.99, O 2.05, Zr 2.48, O 2.60, Zr 2.68", "next_site_eV": 0.25, "neighbours_there_Å": "O 2.04, O 2.09, O 2.10, O 2.14, Zr 2.69, Zr 2.70", "guest_moves_Å": 1.4, "film's_largest_move_Å": 1.1, "lesser_sites_passed": 1}, {"top_eV": 0.88, "top_is": "the highest point of a pull or a band, as no saddle converged", "neighbours_at_the_top_Å": "O 1.99, O 2.07, O 2.11, O 2.33, Zr 2.70, Zr 2.72, Zr 2.96", "next_site_eV": 0.11, "neighbours_there_Å": "O 2.04, O 2.05, O 2.18, O 2.18, Zr 2.66, Zr 3.40", "guest_moves_Å": 0.8, "film's_largest_move_Å": 0.7}, {"top_eV": 0.7, "neighbours_at_the_top_Å": "O 2.04, O 2.06, O 2.15, O 2.39, Zr 2.68", "next_site_eV": 0.23, "neighbours_there_Å": "O 2.02, O 2.13, O 2.14, O 2.17, O 2.72", "guest_moves_Å": 1.4, "film's_largest_move_Å": 0.6, "lesser_sites_passed": 1}, {"top_eV": 1.68, "neighbours_at_the_top_Å": "O 2.04, O 2.08, O 2.36, O 2.40, O 2.62, O 2.68, Zr 2.70", "next_site_eV": 1.32, "neighbours_there_Å": "O 2.02, O 2.04, O 2.10, O 2.44, O 2.45, Zr 2.72", "guest_moves_Å": 1.9, "film's_largest_move_Å": 0.7, "lesser_sites_passed": 1}], "film's_bonds_changed_at_the_end": "none", "lasting_change_in_the_film_eV": 0.0}}, "cell 3": {"search": "9 paths that a learned potential proposed, 346 pulls and 21 bands met 194 sites and 43 converged saddles, in 13,266 force calls, of which the last 4,821 gained little or nothing.", "barrier_eV": {"r²SCAN": 2.81, "r²SCAN+rVV10": 2.85, "PBEsol": 2.42, "HSE06": 2.65, "DD-PBE0": 2.68}, "r²SCAN": {"lowest_site": {"film's_bonds_changed": "none", "neighbours_Å": "O 2.08, O 2.16, O 2.16, O 2.25, Zr 2.75", "guest's_Bader_charge_e": 0.33, "cell's_moment_μB": 0, "highest_filled_level": {"over_the_film's_valence_edge_eV": 2.22, "share_on_the_guest": 0.77}, "film's_strain_energy_eV": 0.96, "atoms_within_3.6_Å_of_the_guest_xyz": "O 1.65 1.23 0.34; O -1.34 -1.67 -0.27; O 1.40 -1.08 -1.24; O -1.51 1.10 1.27; Zr 2.51 -0.74 0.88; Zr 0.08 2.42 1.40; Zr 0.33 -2.84 -0.77; Zr 1.62 2.06 -1.60; O -1.60 -0.20 -2.71; O 0.00 3.24 -0.83; O 1.98 -2.83 0.61; O 0.06 1.39 3.25; O -1.78 -1.34 2.82"}, "highest_top": {"distance_from_the_lowest_site_Å": 5.3, "film's_bonds_changed_since_then": {"broken": {"Zr–O": 2}, "made": {"Zr–O": 1}}, "neighbours_Å": "O 2.01, O 2.03, O 2.11, O 2.29, O 2.53, Zr 2.54, Zr 2.74", "guest's_Bader_charge_e": 0.32, "cell's_moment_μB": 0, "highest_filled_level": {"over_the_film's_valence_edge_eV": 2.45, "share_on_the_guest": 0.64}, "lowest_empty_level": {"over_the_film's_valence_edge_eV": 3.63, "share_on_the_guest": 0.33}, "film's_strain_energy_eV": 2.66, "atoms_within_3.6_Å_of_the_guest_xyz": "O 0.06 -1.96 -0.47; O 0.46 1.88 0.61; O -2.04 0.48 0.27; O 1.47 0.08 -1.75; O 1.74 -0.73 1.69; Zr -1.92 -1.43 -0.86; Zr 0.12 -2.19 1.64; Zr 2.74 -0.04 -0.04; Zr -1.32 1.93 1.59; Zr 0.95 -1.93 -2.35; O -0.52 2.70 -1.91; O -2.48 0.07 -2.27; O 2.74 -1.99 -0.83; Zr -2.46 1.92 -1.57; Zr 1.12 3.22 -0.78; O -1.77 -2.88 0.96"}, "hops": [{"top_eV": 1.58, "neighbours_at_the_top_Å": "O 2.06, O 2.13, O 2.37, O 2.44, Zr 2.73", "next_site_eV": 1.3, "neighbours_there_Å": "O 2.17, O 2.23, O 2.24, O 2.26, O 2.32, Zr 2.67, Zr 2.78", "guest_moves_Å": 1.3, "film's_largest_move_Å": 0.5}, {"top_eV": 1.76, "neighbours_at_the_top_Å": "O 2.14, O 2.25, O 2.42, O 2.46, Zr 2.54, O 2.60, O 2.70", "next_site_eV": 0.65, "neighbours_there_Å": "O 2.08, O 2.10, O 2.11, O 2.20", "guest_moves_Å": 1.5, "film's_largest_move_Å": 0.4, "lesser_sites_passed": 1}, {"top_eV": 1.99, "neighbours_at_the_top_Å": "O 2.05, O 2.15, O 2.17, O 2.44, O 2.67", "next_site_eV": 1.35, "neighbours_there_Å": "O 2.08, O 2.08, O 2.13, O 2.16, Zr 2.60, O 2.68, Zr 2.71", "guest_moves_Å": 1.4, "film's_largest_move_Å": 0.5}, {"top_eV": 2.81, "neighbours_at_the_top_Å": "O 2.01, O 2.03, O 2.11, O 2.29, O 2.53, Zr 2.54, Zr 2.74", "next_site_eV": 1.43, "neighbours_there_Å": "O 2.01, O 2.03, O 2.04, O 2.10, Zr 2.61, Zr 2.65", "guest_moves_Å": 1.9, "film's_largest_move_Å": 0.4}, {"top_eV": 2.75, "neighbours_at_the_top_Å": "O 1.96, O 2.13, O 2.17, O 2.34, O 2.49, Zr 2.53, Zr 2.67", "next_site_eV": 1.21, "neighbours_there_Å": "O 2.03, O 2.04, O 2.22, O 2.35, O 2.48, Zr 2.63, Zr 2.65", "guest_moves_Å": 2.1, "film's_largest_move_Å": 1.8, "lesser_sites_passed": 2}, {"top_eV": 2.06, "neighbours_at_the_top_Å": "O 1.99, O 2.08, O 2.21, Zr 2.41, O 2.57, Zr 2.59, O 2.66", "next_site_eV": 0.45, "neighbours_there_Å": "O 2.08, O 2.16, O 2.18, O 2.29, Zr 2.71", "guest_moves_Å": 3.6, "film's_largest_move_Å": 0.5, "lesser_sites_passed": 3}], "film's_bonds_changed_at_the_end": {"broken": {"Zr–O": 2}, "made": {"Zr–O": 3}}, "lasting_change_in_the_film_eV": 0.21}}}, "doubts": ["Some of these results are doubtful; see the notes after them."], "notes_on_the_results": {"doubts": ["At the highest top in cell 1, the state in r²SCAN, r²SCAN+rVV10, PBEsol, HSE06 and DD-PBE0 has a moment of about 2 μB, but the structure was found with 0.", "In cell 1 the single points put the barrier far from the search's own, so an electronic state probably differs.", "In cell 1 a clearly lower chain goes 9.5 Å, so the barrier depends much on the distance that is asked.", "At the highest top in cell 3, the program questions the state or energy in r²SCAN and r²SCAN+rVV10 (unconfirmed_nonmagnetic_state)."]}, "run_times": ["further relaxations at one charge, in r²SCAN at the searches' cutoff, in our DFT code, 3 runs (109 atoms): 78 to 93 s each on one H200.", "a stretch of the search for hops, in r²SCAN at the searches' cutoff, in our DFT code, 6 runs (109 atoms): 433 to 1,053 s each on one H200.", "searches for saddles and their ends with a learned potential, and not DFT, 6 runs (109 atoms): 372 to 757 s each on one shared H100.", "saddles from proposed paths, in r²SCAN at the searches' cutoff, in our DFT code, 3 runs (109 atoms): 104 to 241 s each on one H200.", "bands that could complete a lower chain, in r²SCAN at the searches' cutoff, in our DFT code, 2 runs (109 atoms): 39 to 64 s each on one H100.", "single points in r²SCAN, with the search for lower states, in our DFT code, 10 runs (108 to 109 atoms): 92 to 2,547 s each on 8 vCPUs (AMD EPYC).", "single points in r²SCAN, then r²SCAN+rVV10, then PBEsol, with the search for lower states, in our DFT code, 8 runs (109 atoms): 288 to 800 s each on 8 vCPUs (AMD EPYC).", "single points in HSE06, then DD-PBE0, with the search for lower states, in our DFT code, 8 runs (109 atoms): 32 to 60 s each on one H200.", "relaxations of the film with the guest taken out, in r²SCAN at the searches' cutoff, in our DFT code, 3 runs (108 atoms): 137 to 205 s each on 4 vCPUs (AMD EPYC)."]}